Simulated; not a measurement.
{"formula": "Sr3InGa3", "space_group": "C2/m", "property": "orbital make-up of the electronic states", "method": {"name": "r²SCAN, with Löwdin's projections of the states", "program": "our DFT code", "known_error": "In our tests on 61 crystals, our DFT code and VASP agreed within 0.05 eV on a centre and 1 point on a share nine times in ten, but another choice of orbitals often changes a share by 10 to 60% of itself, and typically moves a centre by 0.1 eV, or by 0.3 for an early metal's d and 0.7 for a metal's p."}, "notes": ["Our DFT code projects the states on free atoms' orbitals, made orthogonal by Löwdin's method, and our own script averages over energy, so counts and shares are approximate.", "A shell's centre is the mean energy of the middle 80% of its filled states, over all its element's atoms, and its marks are the means around their 10% and 90% points. Its count includes its share of the bonds, so a formally empty shell has one too.", "Energies are from the Fermi level, and states are counted down to −17 eV. A shell may have gaps between its marks, so its centre is a mean and needn't be a level. Weight in a distant band can pull a mark far out, and the centre too.", "Densities of states are of both spins, and are converged to about 5%, except beside narrow peaks and in dips. Those at the Fermi level are averaged over about 0.1 eV, so beside a steep edge they take in its tail.", "The rest of the states lies in shells that aren't named, such as most elements' outer s, or in no orbital, as between the atoms. Most metals' empty p shells aren't projected on, so their neighbours' counts and shares take in part of that weight.", "The empty d shell of Sr is projected on for the shares, and not for the counts.", "The d shell of Sr is wide enough to take in part of the neighbours' states, so its weight at the Fermi level can be too high.", "These states are calculated without spin–orbit coupling, which would split In 5p."], "values": {"filled_shells": {"In 5s": {"electrons_per_atom": 1.2, "centre_eV": -5.67, "lower_mark_eV": -8.2, "upper_mark_eV": -2.5}, "In 5p": {"electrons_per_atom": 2.4, "centre_eV": -2.45, "lower_mark_eV": -6.7, "upper_mark_eV": -0.5}, "Ga 4s": {"electrons_per_atom": 1.3, "centre_eV": -5.95, "lower_mark_eV": -7.9, "upper_mark_eV": -2.7}, "Ga 4p": {"electrons_per_atom": 2.7, "centre_eV": -1.68, "lower_mark_eV": -5.4, "upper_mark_eV": -0.3}}, "states_at_the_fermi_level_per_eV_per_atom": 0.55, "mean_states_per_eV_per_atom_in_ranges_from_the_fermi_level": {"−1.5 to 0 eV": 0.63, "−0.3 to 0 eV": 0.53, "0 to 0.3 eV": 0.53, "0 to 1.5 eV": 0.5}, "shares_at_the_fermi_level_percent": {"Ga 4p": 50, "Sr 4d": 35, "In 5p": 7, "Ga 4s": 2, "In 5s": 1, "the rest": 6}, "states_at_the_fermi_level_per_eV_per_atom_of_its_element": {"Sr 4d": 0.45, "In 5s": 0.02, "In 5p": 0.25, "Ga 4s": 0.024, "Ga 4p": 0.64}}, "structure": {"cell": {"a": 11.593, "b": 4.817, "c": 15.643, "beta": 110.87}, "sites": [["Sr", "4i", 0.033, 0, 0.3799], ["Sr", "4i", 0.1072, 0, 0.924], ["Sr", "4i", 0.245, 0, 0.2254], ["In", "4i", 0.2573, 0, 0.6047], ["Ga", "4i", 0.3754, 0, 0.4652], ["Ga", "4i", 0.4053, 0, 0.9249], ["Ga", "4i", 0.4575, 0, 0.7764]], "relaxed_in": "r²SCAN", "starting_structure": "a calculated one from the Alexandria database"}, "ground_state": {"method": "r²SCAN", "program": "our DFT code", "energy_above_hull_meV_per_atom": 46, "magnetic_order": "none"}, "notes_on_the_results": {"notes": ["Within 1.5 eV of the Fermi level the density of states, per eV and atom and averaged over about 0.1 eV, is highest (0.91) at −0.50 eV. It stays above half of that from −1.83 to +0.23 eV, which reaches beyond those 1.5 eV. Within 1.5 eV of the Fermi level it is lowest (0.24) at +0.45 eV."]}, "run_times": {"this_property": ["Our DFT code, r²SCAN single point with density of states, 2 runs (14 atoms, 8×8×8 k-mesh, 15×15×15 k-mesh for the density of states): 4.2 to 4.6 min each on 16 vCPUs (AMD EPYC).", "Of these, the runs added for the analysis of the shells (methods run: r²SCAN) used 73 vCPU-minutes.", "Of these, the runs added for the analysis of the Fermi level (methods run: r²SCAN) used 67 vCPU-minutes.", "A calculation may also rest on runs that weren't added for it."]}}